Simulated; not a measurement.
{"formula": "Cs2NiPuO6", "space_group": "P-3m1", "property": "relaxed structure and formation energy", "method": {"name": "r²SCAN+U (U = 2.4 eV on Ni and 1 eV on Pu)", "program": "dft", "known_error": "On 18 oxides and halides of Np and Pu in our tests, each left out of the fit of its elements' energies, it missed measured formation enthalpies by 0.04 eV per atom on average, but, partly against estimated enthalpies, it put some halides 0.05 to 0.27 too low."}, "notes": ["A learned potential took the relaxation's first steps, and DFT finished it. No distortion of lower symmetry was looked for, except any that an order of spins or orbitals brings, so the crystal may be unstable against one.", "The values with spin–orbit coupling rest on a further run, with no atom moved and the spins started along c. All the others leave it out.", "The hull is built from a list of measured and predicted phases of these elements, in the same method. Most of those were relaxed by a learned potential and then loosely by DFT, which in a few left the potential's cell as it was.", "The energies of the metals with a U, and of O₂, F₂ and Cl₂, each have a shift that is fitted to measured formation enthalpies.", "The density takes Pu's mass number as 244.", "The formation energy is relative to bcc Cs, Ni's fitted energy, Pu's fitted energy and O₂'s fitted energy.", "Our list of phases has no other structure of this formula, so none was compared.", "The moments on plutonium are the spins alone, without the orbital moment, which opposes the spin and is usually as large or larger. The real moments on plutonium, and their order, may be quite different, or they may vanish.", "Plutonium has no stable isotope, so this crystal is radioactive.", "Its gap is called direct or indirect in the zone of the magnetic cell, which is twice as large as the crystal's primitive cell and folds its bands.", "The formation energy isn't corrected for spin–orbit coupling.", "In our tests on oxides, the gap in r²SCAN with a U missed measured ones by 0.5 eV on average, and was about as often too wide as too narrow.", "r²SCAN+U can choose the wrong magnetic order, or give one to a crystal that really has none."], "caution": "Some of these results are doubtful; see the notes after them.", "values": {"formation_energy_eV_per_atom": -1.787, "energy_above_hull_meV_per_atom": 179, "band_gap_eV": 0.29, "gap_is_direct": true, "least_direct_gap_eV": 0.29, "density_g_per_cm3": 5.7, "volume_Å3_per_atom": 19.36, "magnetic_order": "antiferromagnetic", "kind_of_order_is_decided_in_this_method": true, "net_moment_μB_per_formula_unit": 0.0, "band_gap_with_spin_orbit_eV": 0.26, "dimensions_of_bonding": 3, "is_polar": false, "nearest_neighbours_Å": {"Pu–O": 1.97, "Ni–O": 2.06, "Cs–O": 3.24}, "neighbours": {"Cs": "12 O (6 at 3.24, 3 at 3.34 and 3 at 3.69 Å) [distorted CsO₁₂ anticuboctahedron]", "Ni": "6 O at 2.06 Å [NiO₆ octahedron, angles 77 to 103°]", "Pu": "6 O at 1.97 Å [PuO₆ octahedron, angles 81 to 99°]", "O": "1 Pu at 1.97 Å, 1 Ni at 2.06 Å and 4 Cs (2 at 3.24, 1 at 3.34 and 1 at 3.69 Å)"}, "shortest_distances_of_other_pairs_Å": {"Ni–Pu": 2.73, "Cs–Ni": 3.85}, "lowest_mixture_of_other_formulas": [{"formula": "Cs2Pu2O7", "space_group": "C2/m", "share_of_atoms": 0.314, "formation_energy_eV_per_atom": -2.561, "structure_is_by_analogy": true}, {"formula": "Cs2PuO4", "space_group": "I4/mmm", "share_of_atoms": 0.3, "formation_energy_eV_per_atom": -2.437, "structure_is_from": "the Materials Project"}, {"formula": "Ni7O8", "space_group": "Fm-3m", "share_of_atoms": 0.214, "formation_energy_eV_per_atom": -1.166, "structure_is_from": "our own calculations"}, {"formula": "CsO2", "space_group": "C2/c", "share_of_atoms": 0.171, "formation_energy_eV_per_atom": -1.056, "structure_is_from": "our own calculations"}], "energy_above_that_mixture_meV_per_atom": 179}, "structure": {"cell": {"a": 6.399, "c": 5.459}, "sites": [["Cs", "2d", "1/3", "2/3", 0.1958], ["Ni", "1a", 0, 0, 0], ["Pu", "1b", 0, 0, 0.5], ["O", "6i", 0.1335, 0.8665, 0.7376]], "relaxed_in": "r²SCAN+U (U = 2.4 eV on Ni and 1 eV on Pu)", "before_relaxation": {"source": "a calculated one from the Alexandria database", "space_group": "P-3m1", "cell": {"a": 6.548, "c": 5.431}, "sites": [["Cs", "2d", "1/3", "2/3", 0.204], ["Ni", "1a", 0, 0, 0], ["Pu", "1b", 0, 0, 0.5], ["O", "6i", 0.1345, 0.8655, 0.7345]]}}, "notes_on_the_results": {"notes": ["Through its 6 O, Ni shares faces with 2 Pu. Through its 6 O, Pu shares faces with 2 Ni. That count leaves out Cs.", "Occupations of the d and f shells' natural orbitals, out of 1 for each spin, with U = 2.4 eV on Ni and 1 eV on Pu: Ni, majority 1.00 × 2, 0.99 × 2, 0.98 and minority 1.00 × 2, 0.94, 0.19 × 2; Pu, majority 0.99, 0.57, 0.48 × 2, 0.28 × 2, 0.22 and minority 0.45 × 2, 0.24, 0.19 × 2, 0.18, 0.01. These 5f orbitals are found without spin–orbit coupling, which would mix them, so the real states are combinations of them.", "The electrons with a U may settle in several states, and this is the lowest that a search found in this cell.", "Spin–orbit coupling changes the gap by at most a third, and on average narrows the direct gaps by under a third of the least one, so the bands are taken not to be inverted by it."]}, "run_times": {"relaxation_and_ground_state": ["The learned potential PET-OMat, first guess at the structure, which DFT may not use (10 atoms): 14 s on 4 vCPUs (Intel Xeon).", "r²SCAN+U single point, 19 runs: from 13 s (10 atoms, 80 k-points, light settings) to 60 s (10 atoms, 60 k-points, spin-polarised) on 4 vCPUs (Intel Xeon), summing to 11 min.", "r²SCAN+U single point, 5 runs (spin-polarised): from 13 s (10 atoms, 60 k-points) to 51 s (20 atoms, 126 k-points) on 16 vCPUs (Intel Xeon), summing to 2.4 min.", "r²SCAN+U search for the lowest filling of the orbitals, 2 runs (spin-polarised, light settings): 25 s (20 atoms, 8 k-points) and 2.8 min (10 atoms, 18 k-points) on 4 vCPUs (Intel Xeon).", "r²SCAN+U relaxation (10 atoms, 150 k-points, spin-polarised, 7 steps): 34 s on 16 vCPUs (Intel Xeon).", "r²SCAN+U relaxation (10 atoms, 150 k-points, 8 steps): 2.6 min on 4 vCPUs (Intel Xeon).", "r²SCAN+U single point with band energies, 3 runs (20 atoms, spin-polarised): from 18 s (36 k-points, bands at 13 k-points) to 1.8 min (126 k-points, bands at 115 k-points) on 16 vCPUs, summing to 2.9 min.", "r²SCAN+U+SOC single point with band energies, 2 runs (20 atoms, 36 k-points): 2.8 min (bands at 13 k-points) and 14 min (with a search for the band edges over many further k-points) on 16 vCPUs (Intel Xeon).", "Together these used 7.1 vCPU-hours."]}}